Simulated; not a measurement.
{"formula": "Sr2CoAuN", "space_group": "P4/mmm", "property": "surface energy and work function", "of": {"face": "(1 1 0)", "termination": "half a plane of Sr, with CoAuN at 1.91 Å beneath it as cut"}, "method": {"name": "r²SCAN on a slab", "program": "dft", "known_error": "In our r²SCAN tests on four faces of Fe and Ni, work functions were 0.25 to 1.0 eV too low, and Fe's mean surface energy matched measurement; other magnets' are untested."}, "notes": ["The slab was started in the crystal's magnetic order, and no other was tried at the face.", "The surface stress is rough: in our test on one face of a metal, it went from 0.8 to 1.9 N/m with the mesh and the thickness.", "The moments are sizes, for each element's outermost atoms, however deep those lie. Each is within a sphere whose radius is about 0.4 of its atom's shortest bond, so a change in that bond at the face changes the value by that alone.", "The cut leaves half of one plane on each side, and a face that ends in a whole plane can have very different values.", "The cut breaks 14.7 Sr–Au (3.24 Å), 14.7 Sr–Co (3.24 Å) and 7.3 Sr–N (2.70 Å) bonds per nm², for the two new faces together.", "The slab is bare and stoichiometric. A learned potential (PET-OMat) chose its cut and starting positions, from which r²SCAN relaxed it. A reconstruction may have been missed, and no other thickness was tried.", "The values leave out spin–orbit coupling.", "The remaining notes are on the crystal's structure and ground state.", "r²SCAN can give a metal moments that are too large, or that the real one lacks, and can choose the wrong order."], "values": {"surface_energy_J_per_m2": 0.93, "work_function_eV": 2.53, "tensile_surface_stress_averaged_over_directions_N_per_m": 0.8, "outer_atoms_move_out_from_slab_middle_A": {"Sr": -0.17}, "moment_within_spheres_of_topmost_atoms_μB": {"Co": 1.41}, "their_moment_within_spheres_in_the_crystal_μB": {"Co": 1.29}}, "structure": {"cell": {"a": 5.404, "c": 3.571}, "sites": [["Sr", "2e", 0, 0.5, 0.5], ["Co", "1a", 0, 0, 0], ["Au", "1c", 0.5, 0.5, 0], ["N", "1b", 0, 0, 0.5]], "relaxed_in": "r²SCAN", "starting_structure": "a calculated one from the Open Quantum Materials Database", "slab": {"atoms": 30, "thickness_A": 11.5, "surface_cell": {"a": 7.14, "b": 7.64, "gamma": 90.0}}}, "ground_state": {"method": "r²SCAN", "program": "dft", "energy_above_hull_meV_per_atom": 35, "magnetic_order": "antiferromagnetic"}, "run_times": {"this_property": ["The learned potential PET-OMat, first guess at the structure, which DFT may not use (10 atoms): 10 s on 4 vCPUs (Intel Xeon).", "The learned potential PET-OMat, screening and relaxations of candidate slabs, 3 runs (at most 96 atoms): from 55 s (1 face) to 5.2 min (12 faces) on 16 vCPUs (AMD EPYC), summing to 7.9 min.", "r²SCAN relaxation in a fixed cell, 4 runs (spin-polarised, cell with vacuum): from 59 s (20 atoms, 42 k-points, 4 steps) to 8.4 min (40 atoms, 25 k-points, 7 steps) on 16 vCPUs (Intel Xeon), summing to 18 min.", "r²SCAN single point, 8 runs (spin-polarised): from 26 s (10 atoms, 960 k-points) to 14 min (40 atoms, 64 k-points, cell with vacuum) on 16 vCPUs (Intel Xeon), summing to 28 min.", "Together these used 14 vCPU-hours.", "These runs were for 4 cuts of its faces together."]}}